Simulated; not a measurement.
{"formula": "C10H4Br4N2", "space_group": "P-1", "property": "Bader charges", "method": {"name": "r²SCAN+rVV10, with Bader's analysis of the density", "program": "our DFT code", "known_error": "In our tests on over 100 crystals, our DFT code's and VASP's mean charges of an element differed by 0.01 e in the median, and by about 0.3 e at most, in perchlorates, where our DFT code's match a calculation with all the electrons."}, "notes": ["Sites are numbered by element in the order of the structure's list, and are given only where an element's atoms differ by 0.05 e or more.", "A Bader charge is not an oxidation state: in a salt it's usually smaller, and in an alloy it also counts how the atoms share the space.", "Our own script averages the atoms' charges, and gives any maximum of the density on a bond between two like atoms of a non-metal or metalloid to those atoms.", "The remaining notes are on the crystal's structure and ground state.", "In a crystal of molecules, the gap in r²SCAN+rVV10 was typically 35 to 45% narrower than by G₀W₀ in our tests."], "structure": {"cell": {"a": 7.388, "b": 7.887, "c": 10.969, "alpha": 96.4, "beta": 105.55, "gamma": 95.65}, "sites": [["C", "2i", 0.0032, 0.2118, 0.2624], ["C", "2i", 0.0268, 0.6343, 0.7867], ["C", "2i", 0.1298, 0.4683, 0.199], ["C", "2i", 0.1524, 0.9025, 0.7156], ["C", "2i", 0.1875, 0.1695, 0.2953], ["C", "2i", 0.188, 0.8937, 0.596], ["C", "2i", 0.2727, 0.028, 0.8098], ["C", "2i", 0.332, 0.2817, 0.2783], ["C", "2i", 0.4118, 0.1363, 0.7826], ["C", "2i", 0.4302, 0.1129, 0.6595], ["H", "2i", 0.2171, 0.0535, 0.3372], ["H", "2i", 0.4774, 0.2542, 0.3039], ["H", "2i", 0.4622, 0.8066, 0.3665], ["H", "2i", 0.5046, 0.2347, 0.855], ["N", "2i", 0.3032, 0.4285, 0.2303], ["N", "2i", 0.3207, 0.9913, 0.5674], ["Br", "2i", 0.0358, 0.7233, 0.4611], ["Br", "2i", 0.0978, 0.6786, 0.1321], ["Br", "2i", 0.2503, 0.0501, 0.978], ["Br", "2i", 0.2719, 0.5682, 0.8254]], "relaxed_in": "r²SCAN+rVV10", "starting_structure": "a measured one from the Crystallography Open Database"}, "values": {"mean_charges_e": {"C": 0.23, "H": 0.1, "N": -1.29, "Br": -0.04}, "charges_of_unlike_sites_e": {"C1": 0.04, "C2": -0.04, "C3": 0.63, "C4": 0.07, "C5": -0.01, "C6": 0.6, "C7": -0.09, "C8": 0.55, "C9": 0.03, "C10": 0.57, "Br1": -0.06, "Br2": -0.05, "Br3": -0.04, "Br4": -0.01}, "mean_basin_volumes_Å3": {"C": 9.6, "H": 6.4, "N": 16.5, "Br": 34.0}}, "ground_state": {"method": "r²SCAN+rVV10", "program": "our DFT code", "energy_above_hull_meV_per_atom": 313, "magnetic_order": "none"}, "notes_on_the_results": {"notes": ["The basins leave out 4% of the cell, where the density is under 0.001 electrons per bohr³."]}, "run_times": {"this_property": ["Our DFT code, r²SCAN+rVV10 single point with Bader charges (40 atoms, 72 k-points): 34 s on 16 vCPUs (AMD EPYC)."]}}